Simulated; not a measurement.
{"formula": "La3Mg2Sb3O14", "space_group": "R-3m", "property": "phonon spectrum", "method": {"name": "harmonic phonons by finite displacements in r²SCAN", "program": "Our DFT code for the forces and phonopy 4.13 for the interpolation, with our own scripts for the force constants and sums", "known_error": "In our tests of r²SCAN, 11 of 136 crystals with a measured structure had an imaginary mode, and in 7 crystals whose lowest mode was at 20i to 73i cm⁻¹, VASP's lay within 9 cm⁻¹ of it."}, "notes": ["The force constants are from frozen waves at 4 distinct wavevectors, on a superlattice that is at least 14 Å across.", "The LO–TO splitting is from Born charges and ε∞ found by perturbation theory in our DFT code with r²SCAN.", "The zone's boundary is listed only where a wave doubles the cell.", "The dispersion's lines are in the reciprocal axes of the conventional cell, and run from Γ up to the wave that doubles the primitive cell. A point with * is interpolated, which is least sure for the lowest branches, and can make a real mode imaginary. At ζ = 0 the longitudinal modes have their shift for that direction.", "A negative frequency is an imaginary one.", "Wavevectors q are in the reciprocal axes of the conventional cell.", "The values leave out spin–orbit coupling.", "The remaining notes are on the crystal's structure and ground state.", "The gap in r²SCAN is typically 20 to 30% too narrow, by our tests."], "caution": "Some of these results are doubtful; see the notes after them.", "structure": {"cell": {"a": 7.497, "c": 17.744}, "sites": [["La", "9d", 0.5, 0, 0.5], ["Mg", "3a", 0, 0, 0], ["Mg", "3b", 0, 0, 0.5], ["Sb", "9e", 0.5, 0, 0], ["O", "6c", 0, 0, 0.111], ["O", "18h", 0.1327, 0.8673, 0.687], ["O", "18h", 0.1422, 0.8578, 0.4413]], "relaxed_in": "r²SCAN", "starting_structure": "a calculated one from the Open Quantum Materials Database"}, "values": {"has_imaginary_modes": true, "most_imaginary_frequency_cm-1": -148, "most_imaginary_at": "Γ", "highest_frequency_cm-1": 771, "optical_frequencies_at_gamma_cm-1": [-148, -148, 77, 104, 104, 114, 114, 139, 139, 146, 159, 186, 186, 188, 196, 196, 208, 208, 256, 265, 265, 269, 271, 295, 295, 304, 307, 307, 309, 314, 319, 319, 335, 335, 341, 360, 360, 382, 382, 385, 388, 388, 411, 442, 442, 473, 494, 499, 499, 507, 537, 573, 573, 578, 635, 639, 639, 689, 689, 700, 705, 756, 756], "frequencies_at_zone_boundary_cm-1": {"q = (1/2, 0, 1/2)": [-144, -104, 76, 78, 85, 88, 113, 119, 131, 141, 143, 146, 151, 152, 167, 172, 172, 188, 204, 222, 239, 248, 250, 251, 264, 276, 280, 291, 293, 295, 313, 318, 322, 324, 327, 337, 350, 360, 361, 362, 388, 389, 390, 391, 400, 411, 423, 467, 483, 491, 501, 505, 526, 554, 565, 591, 604, 628, 637, 676, 677, 686, 693, 736, 764, 766], "q = (0, 0, 3/2)": [-142, -142, 86, 86, 87, 96, 96, 123, 123, 149, 149, 150, 159, 170, 186, 186, 186, 186, 200, 200, 226, 241, 261, 261, 274, 274, 275, 290, 290, 298, 315, 316, 319, 319, 322, 322, 338, 338, 359, 359, 371, 371, 390, 391, 391, 430, 430, 465, 468, 490, 497, 515, 515, 578, 583, 611, 611, 625, 625, 673, 673, 678, 700, 753, 759, 759], "q = (0, 1/2, 1)": [-138, -112, 75, 87, 97, 109, 116, 117, 132, 144, 144, 145, 155, 156, 162, 177, 189, 201, 204, 210, 242, 243, 245, 255, 255, 270, 278, 281, 298, 302, 309, 312, 324, 327, 337, 337, 342, 343, 353, 359, 372, 378, 395, 398, 402, 418, 423, 466, 480, 491, 497, 498, 522, 571, 574, 597, 603, 617, 639, 654, 684, 690, 714, 735, 758, 768]}, "dispersion_cm-1": {"(ζ, 0, 0)": {"ζ = 0": [-148, -127, 0, 0, 0, 77, 104, 104, 114, 117, 139, 141, 146, 159, 186, 188, 188, 196, 196, 208, 212, 256, 265, 269, 271, 276, 295, 297, 304, 307, 307, 309, 314, 319, 335, 335, 341, 351, 360, 381, 382, 385, 388, 388, 411, 434, 442, 473, 494, 499, 499, 507, 514, 537, 573, 573, 578, 635, 639, 678, 689, 700, 705, 727, 756, 756], "ζ = 3/4*": [-143, -121, 75, 86, 87, 109, 110, 121, 124, 133, 136, 146, 152, 160, 166, 169, 192, 202, 207, 215, 221, 247, 259, 260, 266, 268, 274, 289, 295, 306, 310, 314, 323, 325, 326, 335, 336, 351, 362, 363, 370, 378, 386, 389, 397, 425, 429, 460, 481, 490, 498, 507, 517, 573, 581, 589, 603, 623, 638, 654, 680, 692, 719, 732, 762, 762], "ζ = 3/2": [-138, -112, 75, 87, 97, 109, 116, 117, 132, 144, 144, 145, 155, 156, 162, 177, 189, 201, 204, 210, 242, 243, 245, 255, 255, 270, 278, 281, 298, 302, 309, 312, 324, 327, 337, 337, 342, 343, 353, 359, 372, 378, 395, 398, 402, 418, 423, 466, 480, 491, 497, 498, 522, 571, 574, 597, 603, 617, 639, 654, 684, 690, 714, 735, 758, 768]}, "(ζ, ζ, 0)": {"ζ = 0": [-148, -127, 0, 0, 0, 77, 104, 104, 114, 117, 139, 141, 146, 159, 186, 188, 188, 196, 196, 208, 212, 256, 265, 269, 271, 276, 295, 297, 304, 307, 307, 309, 314, 319, 335, 335, 341, 351, 360, 381, 382, 385, 388, 388, 411, 434, 442, 473, 494, 499, 499, 507, 514, 537, 573, 573, 578, 635, 639, 678, 689, 700, 705, 727, 756, 756], "ζ = 1/3*": [-129, -124, 84, 97, 101, 106, 112, 120, 124, 125, 136, 145, 152, 166, 171, 172, 179, 191, 205, 225, 227, 241, 254, 255, 263, 277, 282, 287, 291, 295, 304, 323, 324, 326, 334, 339, 341, 346, 356, 357, 381, 389, 393, 399, 400, 416, 419, 466, 482, 492, 497, 502, 524, 562, 572, 587, 603, 638, 650, 656, 659, 689, 704, 749, 750, 771], "ζ = 1/2": [-138, -112, 75, 87, 97, 109, 116, 117, 132, 144, 144, 145, 155, 156, 162, 177, 189, 201, 204, 210, 242, 243, 245, 255, 255, 270, 278, 281, 298, 302, 309, 312, 324, 327, 337, 337, 342, 343, 353, 359, 372, 378, 395, 398, 402, 418, 423, 466, 480, 491, 497, 498, 522, 571, 574, 597, 603, 617, 639, 654, 684, 690, 714, 735, 758, 768]}, "(0, 0, ζ)": {"ζ = 0": [-148, -148, 0, 0, 0, 77, 104, 104, 114, 114, 139, 139, 155, 159, 186, 186, 196, 196, 198, 208, 208, 265, 265, 269, 269, 279, 295, 295, 304, 307, 307, 309, 319, 319, 333, 335, 335, 348, 360, 360, 382, 382, 385, 388, 388, 442, 442, 448, 484, 494, 499, 499, 507, 559, 573, 573, 578, 639, 639, 689, 689, 700, 705, 734, 756, 756], "ζ = 3/4*": [-145, -145, 51, 51, 81, 97, 109, 109, 115, 115, 141, 141, 155, 171, 184, 184, 194, 194, 207, 207, 210, 249, 266, 266, 277, 278, 278, 282, 300, 313, 316, 320, 320, 324, 324, 329, 329, 333, 360, 360, 375, 375, 387, 390, 390, 434, 434, 452, 484, 489, 501, 509, 509, 572, 578, 587, 587, 636, 636, 681, 681, 690, 700, 745, 758, 758], "ζ = 3/2": [-142, -142, 86, 86, 87, 96, 96, 123, 123, 149, 149, 150, 159, 170, 186, 186, 186, 186, 200, 200, 226, 241, 261, 261, 274, 274, 275, 290, 290, 298, 315, 316, 319, 319, 322, 322, 338, 338, 359, 359, 371, 371, 390, 391, 391, 430, 430, 465, 468, 490, 497, 515, 515, 578, 583, 611, 611, 625, 625, 673, 673, 678, 700, 753, 759, 759]}}, "density_of_states": {"bin_width_cm-1": 40, "percent_of_modes": [0, 1, 7, 9, 6, 5, 8, 9, 10, 8, 4, 2, 6, 1, 5, 4, 3, 3, 3, 2], "percent_imaginary": 3.0}, "mean_frequency_cm-1": null, "zero_point_energy_meV_per_atom": null, "vibrational_entropy_J_per_K_mol_atoms": null, "isochoric_heat_capacity_J_per_K_mol_atoms": null}, "ground_state": {"method": "r²SCAN", "program": "our DFT code", "energy_above_hull_meV_per_atom": 7, "magnetic_order": "none"}, "notes_on_the_results": {"notes": ["There are imaginary modes at 4 of the 4 wavevectors that were calculated. The lowest calculated mode is 148i cm⁻¹ at Γ. It has 79% of its kinetic energy on Mg and 16% on O, and moves the atoms mostly perpendicular to c. Mg moves furthest. So the crystal would distort at 0 K, unless zero-point motion prevents it. Heat can make such a structure stable, which harmonic phonons can't show.", "The optical frequencies at Γ are without the shift of the longitudinal modes, which takes none above the highest.", "The sums over the modes don't count as values, since they need every mode to be real. With every imaginary mode, which is 3.0% of all, taken as a real one of the same size, the sums over the zone give a mean frequency of 352 cm⁻¹, a zero-point energy of 65.4 meV per atom, and at 298 K an entropy of 19.4 and a heat capacity of 19.2 J/(K·mol of atoms). The lowest gap in the spectrum runs from 442 to 448 cm⁻¹.", "The remaining notes are on the crystal's structure and ground state.", "The crystal lies 7 meV per atom above another structure of this formula, one from our own calculations in space group Cm."]}, "run_times": {"this_property": ["Our DFT code, r²SCAN single point (22 atoms, 4×4×4 k-mesh): 15 s on 4 vCPUs (AMD EPYC).", "Our DFT code, r²SCAN single point, 70 runs: from 12 s (22 atoms, 4×4×4 k-mesh) to 29 s (44 atoms, 32 k-points) on 16 vCPUs (AMD EPYC), summing to 24 min.", "Our DFT code, r²SCAN DFPT permittivity and Born charges with their ground state (22 atoms, 50 k-points, further k-points of its own for the field's response): 18 s on 16 vCPUs (AMD EPYC).", "phonopy, phonon spectrum and thermal properties from given force constants (22 atoms): 5 s on 4 vCPUs (AMD EPYC).", "phonopy, phonon density of states from given force constants (22 atoms): 3 s on 4 vCPUs (AMD EPYC).", "phonopy, phonon dispersion from given force constants (22 atoms): 2 s on 4 vCPUs (AMD EPYC).", "Together these used 6.4 vCPU-hours."]}}